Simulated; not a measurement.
{"molecule": "ZrCl2(NEt2)", "what": "The cross section and rate for the ionisation of dichloro(diethylamido)zirconium by electrons, with its polarisability, in the gas", "formula": "C4H10Cl2NZr", "ligands": {"NEt2": "diethylamido"}, "about": "Each species is calculated as one molecule in vacuum, in its lowest form found. Molecules are chosen to fill series, and some have never been made.", "series": ["The ions of MCl2(NEt2), in the gas", "The ions of ZrCl2X, in the gas", "The ions of ZrClₙ(NEt2), in the gas", "The ions of ZrCl₃₋ₙ(NEt2)ₙ, in the gas"], "method": {"structure": "The lowest form found of the neutral, a doublet, from starts that the learned potential OrbMol-v2 proposed. It was relaxed in ωB97X-D3(BJ), in PySCF.", "cross_section": "The binary-encounter-Bethe (BEB) model of Kim and Rudd (Phys. Rev. A 50, 3954), a formula with no fitted constant, on the binding and kinetic energies of Hartree–Fock orbitals from PySCF 2.15.1. Those are in def2-TZVP. The level with the largest share (99%) of the orbital that ωB97X-D3(BJ)'s ion lacks is moved to ωB97M-V's vertical ionisation energy, as is any that lies above that, and the others keep Hartree–Fock's energies, which are often too deep. The rates depend strongly on those levels, so they're rougher than the peak. It's the total over all the ions that a collision gives, but leaves out excitation followed by autoionisation. Orbitals of like energies are listed together. Atoms beyond Ne have that basis uncontracted, and SBKJC core potentials, after Huo and Kim (Chem. Phys. Lett. 319, 576). Ionisation from those cores is left out.", "on_G₀W₀'s_levels": "The same sum, on ωB97X-D3(BJ)'s orbitals in that basis, with their binding energies from PySCF's G₀W₀ (density-fitted, by analytic continuation), and with no level moved. Each estimates a band of the photoelectron spectrum, without spin–orbit coupling, though beyond about 20 eV a real band often breaks up into satellites. Levels that DFT puts deeper than 40 eV only keep DFT's energies, and are marked so. A level's make-up is Löwdin's, in the free atoms' orbitals. Each spin has levels of its own, which only roughly stand for the ion's multiplets.", "dipole_and_polarisability": "ωB97M-V without its VV10 term, in PySCF, with all electrons in x2c-TZVPPall and diffuse functions. The polarisability is the electronic part alone, from the dipole in small static fields."}, "checks_against_measurements": ["On 1 measured peak cross section of a transition metal's compound, BEB on Hartree–Fock's levels is off by 0.30 Å² (2.0%), but that is too few to judge. BEB on G₀W₀'s levels is off by 9.7%.", "The rates, and the cross sections away from the peak, aren't checked.", "On 23 measured first photoelectron bands of transition metals' compounds (mostly closed shells), G₀W₀ is off by a mean of 0.25 eV (2.6%) and at most 0.7 eV, which passes the limit of 5% that was set beforehand. Their deeper levels aren't checked.", "On 16 measured polarisabilities (of hydrides, halides, three metallocenes and OsO4), ωB97M-V is off by a mean of 0.31 Å³ (3.6%), which passes the limit of 6% that was set beforehand, as do its trends. It had no case like this one, so this counts as unchecked."], "vertical_ionisation_energy_eV": {"ωB97M-V": 6.84, "PBE0-D3(BJ)": 6.8, "r²SCAN-D4": 6.77, "B2GP-PLYP-D3(BJ)": 6.74}, "Hartree–Fock_orbitals_[binding_eV,kinetic_eV,electrons]": [[8.4, 30.5, 1, "moved to the ionisation energy"], [9.9, 38.8, 1], [10.2, 40.6, 1], [12.0, 29.5, 2], [12.3, 25.7, 2], [12.4, 22.2, 4], [13.0, 32.1, 2], [13.4, 28.3, 4], [13.7, 27.5, 2], [14.0, 31.7, 2], [14.4, 28.9, 2], [15.0, 30.6, 4], [16.0, 30.4, 2], [17.5, 28.2, 4], [18.0, 27.1, 2], [21.7, 37.0, 2], [23.6, 35.7, 2], [26.5, 39.3, 2], [28.5, 19.8, 1], [28.5, 34.4, 2], [28.6, 15.9, 3], [32.6, 45.9, 2], [40.6, 42.0, 1], [42.0, 39.9, 3], [42.6, 40.2, 2], [69.2, 27.6, 2], [306.2, 435.9, 8], [423.1, 601.9, 2]], "BEB_cross_section_Å²": {"8 eV": 0.197, "10 eV": 0.531, "12 eV": 1.02, "15 eV": 3.22, "20 eV": 8.37, "30 eV": 15.6, "50 eV": 21.5, "70 eV": 22.8, "100 eV": 22.1, "200 eV": 17.5, "500 eV": 10.2, "1000 eV": 6.17}, "its_peak": {"eV": 74, "Å²": 22.8}, "BEB_rate_coefficient_for_Maxwellian_electrons_m³_per_s": {"kT = 2 eV": {"value": 8.2e-16, "with_the_methods'_highest_and_lowest_ionisation_energies": [8.2e-16, 8.6e-16]}, "kT = 3 eV": {"value": 5.2e-15, "with_the_methods'_highest_and_lowest_ionisation_energies": [5.2e-15, 5.4e-15]}, "kT = 5 eV": {"value": 3.1e-14, "with_the_methods'_highest_and_lowest_ionisation_energies": [3.1e-14, 3.1e-14]}, "kT = 10 eV": {"value": 1.6e-13, "with_the_methods'_highest_and_lowest_ionisation_energies": [1.6e-13, 1.6e-13]}}, "on_G₀W₀'s_levels": {"G₀W₀_levels_[binding_eV,kinetic_eV,electrons,make-up]": [[7.0, 29.6, 1, "71% Zr 4d, 24% Zr 5s"], [9.2, 40.7, 2, "60% N 2p"], [11.2, 31.2, 2, "64% Cl 3p"], [11.4, 26.3, 2, "86% Cl 3p"], [11.6, 22.6, 4, "90% Cl 3p"], [12.1, 30.3, 3, "55% Cl 3p"], [12.3, 28.2, 1, "67% Cl 3p"], [12.6, 30.1, 1, "35% C 2p, 31% Cl 3p"], [12.8, 28.4, 3, "42% Cl 3p, 27% C 2p"], [13.1, 32.4, 2, "50% C 2p, 32% H 1s"], [13.6, 29.3, 2, "52% C 2p, 36% H 1s"], [14.1, 31.3, 4, "59% C 2p, 27% H 1s"], [14.8, 31.3, 2, "61% C 2p, 22% H 1s"], [16.2, 28.5, 4, "58% C 2p, 22% H 1s"], [16.6, 28.3, 2, "56% C 2p, 21% H 1s"], [19.5, 37.7, 2, "30% H 1s, 30% C 2p"], [21.1, 36.7, 2, "36% C 2s, 32% H 1s"], [23.3, 40.3, 2, "42% C 2s, 27% H 1s"], [23.9, 16.3, 4, "88% Cl 3s"], [24.9, 36.5, 2, "55% C 2s, 23% H 1s"], [27.8, 46.5, 2, "37% N 2s, 31% C 2s"], [36.8, 40.4, 3, "97% Zr 4p"], [37.4, 40.3, 3, "96% Zr 4p"], [61.0, 27.8, 2, "97% Zr 4s", "DFT's"], [280.3, 435.5, 8, "99% C 1s", "DFT's"], [392.2, 601.4, 2, "100% N 1s", "DFT's"]], "BEB_cross_section_Å²": {"8 eV": 0.171, "10 eV": 0.605, "12 eV": 1.39, "15 eV": 4.56, "20 eV": 10.5, "30 eV": 18.5, "50 eV": 24.8, "70 eV": 25.9, "100 eV": 25.0, "200 eV": 19.5, "500 eV": 11.3, "1000 eV": 6.79}, "its_peak": {"eV": 70, "Å²": 25.9}, "BEB_rate_coefficient_for_Maxwellian_electrons_m³_per_s": {"kT = 2 eV": 1e-15, "kT = 3 eV": 6.7e-15, "kT = 5 eV": 3.9e-14, "kT = 10 eV": 1.9e-13}, "agreement": "Its first level, at 6.97 eV, is 2% above ωB97M-V's vertical ionisation energy. Its peak is 14% above that on Hartree–Fock's levels, and its rate at kT = 3 eV is 27% above theirs."}, "in_ωB97M-V": {"dipole_moment_D": 4.12, "mean_polarisability_Å³": 19.9}, "atoms_in_ωB97X-D3(BJ)_Å": "Zr 0.000 0.000 0.000; Cl -0.779 2.201 0.413; Cl 1.422 -1.100 1.525; C -1.210 0.782 -3.546; C -1.528 -0.120 -2.356; N -0.367 -0.807 -1.784; C 0.204 -1.861 -2.605; C 1.326 -2.588 -1.876; H -2.121 1.291 -3.899; H -0.800 0.207 -4.390; H -0.474 1.550 -3.261; H -1.995 0.501 -1.562; H -2.299 -0.866 -2.626; H -0.592 -2.578 -2.882; H 0.592 -1.439 -3.550; H 0.959 -3.063 -0.952; H 2.137 -1.893 -1.602; H 1.759 -3.373 -2.513", "run_times": ["ωB97X-D3(BJ) relaxations of a neutral species, with its vibrations, and its single points in four functionals and with spin–orbit coupling, and its ions at that structure, its Hartree–Fock orbitals and its dipole in small fields, in PySCF (18 atoms): 2,045 s on 8 vCPUs (AMD EPYC).", "ωB97X-D3(BJ) single points of a neutral and its cation, with the neutral's Hartree–Fock orbitals and G0W0 levels, in PySCF (18 atoms): 570 s on 8 vCPUs (AMD EPYC)."]}